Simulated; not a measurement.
{"formula": "RhSbTe", "space_group": "Pca2_1", "property": "effective masses", "method": {"name": "r²SCAN without spin–orbit coupling or phonons, as the bare bands' conductivity masses, averaged over each edge's carriers at 300 K", "program": "The DFT code and BoltzTraP2 26.3.1", "known_error": "We have no test on the edges of a gap that may lie between d levels, whose masses depend strongly on the functional."}, "notes": ["A carrier's mass is the harmonic mean over directions.", "The distance to the next band is the least at one k-point, among the states within 0.1 eV of the edge.", "Spin–orbit coupling on its heavy atoms can change the masses markedly.", "Coordinates of k are in the reciprocal axes of the conventional cell."], "caution": "The crystal's structure or ground state is in some doubt; see the notes after the results.", "structure": {"cell": {"a": 6.448, "b": 6.459, "c": 6.443}, "sites": [["Rh", "4a", 0.0033, 0.2466, 0], ["Sb", "4a", 0.1278, 0.1199, 0.371], ["Te", "4a", 0.1249, 0.6271, 0.1235]], "relaxed_in": "r²SCAN", "starting_structure": "a calculated one from the Alexandria database"}, "values": {"electron_mass_mₑ": 1.0, "electron_masses_by_direction_mₑ": {"along a": 0.73, "along c": 1.1, "along b": 1.4}, "electron_density_of_states_mass_mₑ": 1.3, "effective_density_of_conduction_states_at_300_K_per_cm3": 3.8e+19, "conduction_bottom_at": "Γ", "distance_to_the_next_conduction_band_eV": 0.14, "hole_mass_mₑ": 0.32, "hole_masses_by_direction_mₑ": {"along b": 0.29, "along a": 0.32, "along c": 0.36}, "hole_density_of_states_mass_mₑ": 1.4, "effective_density_of_valence_states_at_300_K_per_cm3": 4e+19, "valence_top_at": "near k = (0.33, 0.33, 0)", "distance_to_the_next_valence_band_eV": 0.43}, "ground_state": {"method": "r²SCAN", "program": "dft", "energy_above_hull_meV_per_atom": 0, "magnetic_order": "none"}, "notes_on_the_results": {"notes": ["The remaining notes are on the crystal's structure and ground state.", "Without spin–orbit coupling, a narrow gap in r²SCAN of a compound of Sb, Te, Hg or Tl can be too wide as well as too narrow."]}, "run_times": {"this_property": ["r²SCAN single point with band energies, 2 runs (12 atoms, 96 k-points): 19 s (bands at 2 k-points) and 33 s (bands at 45 k-points) on 4 vCPUs (AMD EPYC).", "r²SCAN single point with band energies, 5 runs (12 atoms, 96 k-points): from 25 s (bands at 267 k-points) to 32 s (bands at 320 k-points) on 16 vCPUs (AMD EPYC), summing to 2.4 min.", "BoltzTraP2, band interpolation and Boltzmann transport (12 atoms, 6 bands, 782 irreducible k-points): 17 s on 4 vCPUs (AMD EPYC).", "Together these used 43 vCPU-minutes."]}}